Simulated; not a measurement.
{"formula": "Zr6TiBi2", "space_group": "P-62m", "property": "surface energy and work function", "of": {"face": "(0 0 0 1)", "terminations": ["Zr3Bi2, with Zr3Ti at 1.96 Å beneath it as cut", "Zr3Ti, with Zr3Bi2 at 1.96 Å beneath it as cut"]}, "method": {"name": "r²SCAN on a slab", "program": "dft", "known_error": "In our r²SCAN tests, work functions were 0.2 eV too low on average and up to 0.7 (37 faces of 16 crystals), and five elements' mean surface energies within 21% of measurement; compounds' are untested."}, "notes": ["The surface stress is rough: in our test on one face of a metal, it went from 0.8 to 1.9 N/m with the mesh and the thickness.", "The cut breaks 16.9 Zr–Zr (3.34 to 3.47 Å), 11.3 Zr–Bi (3.11 Å) and 5.6 Zr–Ti (2.72 Å) bonds per nm², for the two new faces together.", "The slab's two sides differ, so its energy and stress are their means, and any pair of numbers is in the order of the terminations.", "The slab is bare and stoichiometric. A learned potential (PET-OMat) chose its cut and starting positions, from which r²SCAN relaxed it, with its middle held. A reconstruction may have been missed, and no other thickness was tried.", "The values leave out spin–orbit coupling."], "values": {"mean_surface_energy_J_per_m2": 1.71, "work_function_eV": [3.58, 3.16], "mean_tensile_surface_stress_averaged_over_directions_N_per_m": 1.2, "outer_atoms_move_out_from_slab_middle_A": [{"Zr": -0.2, "Bi": 0.14}, {"Zr": -0.27, "Ti": 0.27}]}, "structure": {"cell": {"a": 7.842, "c": 3.926}, "sites": [["Zr", "3f", 0.3948, 0, 0], ["Zr", "3g", 0.7596, 0, 0.5], ["Ti", "1a", 0, 0, 0], ["Bi", "2d", "1/3", "2/3", 0.5]], "relaxed_in": "r²SCAN", "starting_structure": "a calculated one from the Open Quantum Materials Database", "slab": {"atoms": 27, "thickness_A": 11.8, "surface_cell": {"a": 7.84, "b": 7.84, "gamma": 120.0}}}, "ground_state": {"method": "r²SCAN", "program": "dft", "energy_above_hull_meV_per_atom": 0, "magnetic_order": "none"}, "run_times": {"this_property": ["The learned potential PET-OMat, first guess at the structure, which DFT may not use (9 atoms): 9 s on 4 vCPUs (AMD EPYC).", "The learned potential PET-OMat, screening and relaxations of candidate slabs, 3 runs (at most 112 atoms): from 24 s (1 face) to 2.4 min (9 faces) on 16 vCPUs (Intel Xeon), summing to 3.6 min.", "r²SCAN relaxation in a fixed cell, 4 runs (cell with vacuum): from 34 s (18 atoms, 50 k-points, 6 steps) to 69 s (27 atoms, 25 k-points, 6 steps) on 16 vCPUs, summing to 3.7 min.", "r²SCAN single point, 4 runs (cell with vacuum): from 26 s (27 atoms, 49 k-points) to 65 s (27 atoms, 56 k-points) on 16 vCPUs, summing to 2.8 min.", "r²SCAN single point, 3 runs (9 atoms): from 36 s (833 k-points) to 2.5 min (952 k-points) on 4 vCPUs (Intel Xeon), summing to 5.0 min.", "Together these used 3.1 vCPU-hours.", "These runs were for 4 cuts of its faces together."]}}